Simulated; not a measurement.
{"formula": "Sr3Au6Ge2Si", "space_group": "P-3m1", "property": "orbital make-up of the electronic states", "method": {"name": "r²SCAN, with Löwdin's projections of the states", "program": "our DFT code", "known_error": "In our tests on 61 crystals, our DFT code and VASP agreed within 0.05 eV on a centre and 1 point on a share nine times in ten, but another choice of orbitals often changes a share by 10 to 60% of itself, and typically moves a centre by 0.1 eV, or by 0.3 for an early metal's d and 0.7 for a metal's p."}, "notes": ["Our DFT code projects the states on free atoms' orbitals, made orthogonal by Löwdin's method, and our own script averages over energy, so counts and shares are approximate.", "A shell's centre is the mean energy of the middle 80% of its filled states, over all its element's atoms, and its marks are the means around their 10% and 90% points. Its count includes its share of the bonds, so a formally empty shell has one too.", "Energies are from the Fermi level, and states are counted down to −12 eV, or −17 for Ge 4s, Ge 4p and Si 3p. A shell may have gaps between its marks, so its centre is a mean and needn't be a level. Weight in a distant band can pull a mark far out, and the centre too.", "Densities of states are of both spins, and are converged to about 5%, except beside narrow peaks and in dips. Those at the Fermi level are averaged over about 0.1 eV, so beside a steep edge they take in its tail.", "The rest of the states lies in shells that aren't named, such as most elements' outer s, or in no orbital, as between the atoms. Most metals' empty p shells aren't projected on, so their neighbours' counts and shares take in part of that weight.", "The empty d shell of Sr is projected on for the shares, and not for the counts.", "The d shell of Sr is wide enough to take in part of the neighbours' states, so its weight at the Fermi level can be too high.", "These states are calculated without spin–orbit coupling, which would split Au 5d."], "structure": {"cell": {"a": 6.603, "c": 7.89}, "sites": [["Sr", "1a", 0, 0, 0], ["Sr", "2d", "1/3", "2/3", 0.3037], ["Au", "6i", 0.1787, 0.8213, 0.67], ["Ge", "2d", "1/3", "2/3", 0.8991], ["Si", "1b", 0, 0, 0.5]], "relaxed_in": "r²SCAN", "starting_structure": "a calculated one from the Alexandria database"}, "values": {"filled_shells": {"Au 5d": {"electrons_per_atom": 9.7, "centre_eV": -4.98, "lower_mark_eV": -6.2, "upper_mark_eV": -3.8}, "Ge 4s": {"electrons_per_atom": 1.7, "centre_eV": -8.26, "lower_mark_eV": -10.0, "upper_mark_eV": -3.3}, "Ge 4p": {"electrons_per_atom": 3.3, "centre_eV": -2.48, "lower_mark_eV": -5.8, "upper_mark_eV": -0.6}, "Si 3p": {"electrons_per_atom": 3.5, "centre_eV": -4.18, "lower_mark_eV": -6.9, "upper_mark_eV": -0.8}}, "states_at_the_fermi_level_per_eV_per_atom": 0.36, "mean_states_per_eV_per_atom_in_ranges_from_the_fermi_level": {"−1.5 to 0 eV": 0.3, "−0.3 to 0 eV": 0.28, "0 to 0.3 eV": 0.33, "0 to 1.5 eV": 0.4}, "shares_at_the_fermi_level_percent": {"Sr 4d": 28, "Ge 4p": 22, "Au 5d": 11, "Si 3p": 9, "Ge 4s": 1, "the rest": 28}, "states_at_the_fermi_level_per_eV_per_atom_of_its_element": {"Sr 4d": 0.41, "Au 5d": 0.077, "Ge 4s": 0.023, "Ge 4p": 0.48, "Si 3p": 0.41}}, "ground_state": {"method": "r²SCAN", "program": "our DFT code", "energy_above_hull_meV_per_atom": 106, "magnetic_order": "none"}, "notes_on_the_results": {"notes": ["Within 1.5 eV of the Fermi level the density of states, per eV and atom and averaged over about 0.1 eV, is highest (0.56) at +1.35 eV. Within 1.5 eV of the Fermi level it is lowest (0.19) at −0.30 eV."]}, "run_times": {"this_property": ["Our DFT code, r²SCAN single point with density of states, 2 runs (12 atoms, 180 k-points, 1,296-point k-mesh for the density of states): 30 to 33 s each on 16 vCPUs (Intel Xeon).", "Of these, the runs added for the analysis of the shells (methods run: r²SCAN) used 8.0 vCPU-minutes.", "Of these, the runs added for the analysis of the Fermi level (methods run: r²SCAN) used 8.8 vCPU-minutes.", "A calculation may also rest on runs that weren't added for it."]}}